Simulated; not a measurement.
{"formula": "V(PO4)F", "space_group": "C2/c", "property": "lattice thermal conductivity", "of": {"temperature_K": 600}, "method": {"name": "the phonons' Boltzmann equation with three-phonon, four-phonon and isotope scattering but none by spins, and wave-like tunnelling between branches, on forces from r²SCAN+U", "program": "The DFT code, phono3py 4.13 and FourPhonon 1.3, with our own scripts for the force constants", "known_error": "In our test of r²SCAN near 300 K on 44 crystals that are bonded in three dimensions, it lay typically 13% above single crystals' measured values and 50% above polycrystals', and one in ten was off by a factor of 2. None of those was a metal or a magnet, or held hydrogen."}, "notes": ["The crystal is taken as perfectly ordered, and any mixing of its elements on one kind of site, as in a solid solution, would usually lower the conductivity, and greatly if their masses differ widely.", "The conductivity is a mean over directions, for the perfect lattice as it is at 0 K, whether or not that survives to this temperature.", "The force constants were fitted to the forces in 100 randomly displaced supercells, with Born charges found by perturbation theory with PBEsol+U, on the crystal as relaxed in that, with a U of 2.4 eV on V.", "The forces are those of the ferromagnetic state that was calculated, at 0 K. Heat that the spins carry is left out, and so is their scattering of phonons. That scattering would lower the lattice's part, above all where the spins are disordered. In our test at 300 K, MnF₂, MnO and MnTe, and NiO and Fe₂O₃ with a U, came out at 0.7 to 1.4 times their measured conductivities, but Cr₂O₃ at 3.4 times.", "The strongest bonds set the cubic forces' share, which says little of a loosely held atom.", "The carriers' medians are weighted by the heat that each mode carries, and that of the free path needn't be the product of the other two. These medians follow whichever modes still carry the heat, so more scattering can raise them.", "The carriers' speed along a direction is only its part that way, and the figures that name no direction are of the mean.", "Branches are counted from the lowest at each wavevector.", "The phonons' mesh has 490 wavevectors, and a listed mode's share of the heat is that of all its equivalent wavevectors together. The modes nearest Γ also stand for the longer waves that the mesh misses, so their shares, and those of the lowest frequencies, depend on the mesh. The four-phonon rates are sampled at random, so the lifetime and share of a mode that is scattered mostly that way can be far off.", "Tunnelling between branches is in the conductivity, and is left out of the shares of the heat and of the medians.", "The grains' walls are taken to scatter every phonon. The values by axis within one grain have the bulk crystal's tunnelling.", "An element's sites are numbered in the order in which the structure lists them.", "The heat capacity and the diffusivity too are the vibrations' alone.", "Wavevectors q are in the reciprocal axes of the conventional cell.", "The remaining notes are on the crystal's structure and ground state.", "r²SCAN+U can choose the wrong magnetic order, or give one to a crystal that really has none.", "A U can give moments to a compound with one d electron that really has none, as it does the metal SrVO₃, and VO₂, whose ions really pair."], "caution": "The crystal's structure or ground state is in some doubt; see the notes after the results.", "values": {"conductivity_W_per_m_K": 4.6, "conductivity_by_axis_W_per_m_K": {"a": 6.0, "b": 2.6, "c": 5.4}, "principal_conductivities_W_per_m_K": [2.6, 5.0, 6.0], "isotopically_pure_conductivity_W_per_m_K": 4.6, "conductivity_in_100_nm_grains_W_per_m_K": 3.9, "conductivity_by_axis_within_one_100_nm_grain_W_per_m_K": {"a": 5.0, "b": 2.2, "c": 4.6}, "frequency_below_which_heat_is_carried_in_100_nm_grains_cm-1": {"50%": 99, "90%": 391}, "percent_of_heat_by_the_lowest_three_branches_in_100_nm_grains": 61, "lattice_thermal_diffusivity_mm2_per_s": 1.5, "isochoric_heat_capacity_MJ_per_m3_K": 3.12, "heat_carriers": {"median_free_path_nm": 10, "median_speed_km_per_s": 3.6, "median_lifetime_ps": 2.6, "percent_of_heat_capacity_that_carries_half_the_heat": 1.2}, "heat_carriers_along_the_best_direction": {"median_speed_km_per_s": 3.4, "median_lifetime_ps": 2.7, "percent_of_heat_capacity_that_carries_half_the_heat": 0.57}, "heat_carriers_along_the_worst_direction": {"median_speed_km_per_s": 2.1, "median_lifetime_ps": 2.7, "percent_of_heat_capacity_that_carries_half_the_heat": 0.56}, "frequency_below_which_heat_is_carried_cm-1": {"50%": 86, "90%": 360}, "percent_of_heat_by_frequency_cm-1": {"0 to 100": 59, "100 to 200": 20, "200 to 300": 8, "300 to 400": 6, "400 to 500": 2, "500 to 600": 3, "over 600": 3}, "percent_of_heat_by_branch": {"1": 23, "2": 26, "3": 19, "4": 3, "5": 2, "6": 2, "7 to 42": 25}, "modes_that_carry_the_most_heat": [{"branch": 2, "at": "q = (0, 1/7, 1/7)", "equivalent_wavevectors": 4, "frequency_cm-1": 52, "speed_km_per_s": 6.2, "lifetime_ps": 8.7, "percent_of_heat": 2.7}, {"branch": 3, "at": "q = (0, 1/7, 0)", "equivalent_wavevectors": 2, "frequency_cm-1": 32, "speed_km_per_s": 4.5, "lifetime_ps": 32, "percent_of_heat": 2.6}, {"branch": 2, "at": "q = (0, 0, 1/7)", "equivalent_wavevectors": 2, "frequency_cm-1": 41, "speed_km_per_s": 6.6, "lifetime_ps": 11, "percent_of_heat": 2.3}, {"branch": 3, "at": "q = (1/5, 0, 0)", "equivalent_wavevectors": 2, "frequency_cm-1": 77, "speed_km_per_s": 7.3, "lifetime_ps": 6.8, "percent_of_heat": 2.0}, {"branch": 3, "at": "q = (1/5, 0, −1/7)", "equivalent_wavevectors": 2, "frequency_cm-1": 98, "speed_km_per_s": 9.1, "lifetime_ps": 4.0, "percent_of_heat": 2.0}, {"branch": 1, "at": "q = (1/5, 0, −1/7)", "equivalent_wavevectors": 2, "frequency_cm-1": 38, "speed_km_per_s": 4.6, "lifetime_ps": 15, "percent_of_heat": 2.0}, {"branch": 3, "at": "q = (0, 0, 1/7)", "equivalent_wavevectors": 2, "frequency_cm-1": 54, "speed_km_per_s": 6.9, "lifetime_ps": 8.0, "percent_of_heat": 1.8}, {"branch": 1, "at": "q = (1/5, 1/7, 0)", "equivalent_wavevectors": 4, "frequency_cm-1": 42, "speed_km_per_s": 4.4, "lifetime_ps": 10, "percent_of_heat": 1.8}], "heat_capacity_weighted_anharmonic_linewidth_percent_of_frequency": 3.3, "cubic_forces_at_classical_thermal_displacements_percent_of_harmonic": 20, "four_phonon_percent_of_heat_carrying_phonons_scattering": 17, "tunnelling_percent_of_conductivity": 17}, "structure": {"cell": {"a": 7.175, "b": 7.159, "c": 7.151, "beta": 118.05}, "sites": [["V", "4c", 0.25, 0.25, 0], ["P", "4e", 0, 0.1225, 0.25], ["O", "8f", 0.1044, 0.2525, 0.1537], ["O", "8f", 0.1705, 0.0069, 0.426], ["F", "4e", 0, 0.6663, 0.25]], "relaxed_in": "r²SCAN+U (U = 1 eV on V)", "starting_structure": "a calculated one from the Materials Project"}, "ground_state": {"method": "r²SCAN+U", "program": "dft", "energy_above_hull_meV_per_atom": 0, "magnetic_order": "ferromagnetic", "kind_of_order_is_decided_in_this_method": false}, "notes_on_the_results": {"notes": ["The direction of the lowest principal value lies along b.", "The conductivity would be 19% higher without four-phonon scattering, and unchanged in the relaxation-time approximation.", "Our own correction for the longest sound waves, which phono3py's mesh samples poorly, gives 11% of the conductivity.", "Tunnelling isn't calculated again for the mean values without four-phonon scattering, with one isotope of each element and in grains, but is held at 0.80 W/(m K).", "By the fitted force constants, the lowest optical mode at Γ is 101 cm⁻¹, with 71% of its kinetic energy on O (37% on O2 and 35% on O1), 17% on F and 12% on P; and the lowest mode of the waves that double the cell, at q = (1/2, 1/2, 1/2), is 64 cm⁻¹, with 40% of its kinetic energy on V, 38% on O (23% on O2 and 15% on O1), 12% on F and 10% on P.", "A separate calculation of its harmonic spectrum, by frozen waves, found no imaginary mode at its own wavevectors.", "The remaining notes are on the crystal's structure and ground state.", "The magnetic order is undecided, since the lowest states are too close to rank with confidence.", "The gap depends on the order: in r²SCAN+U and on the same k-points, another state, with opposed spins and no net moment, has a gap that is 0.11 eV wider."]}, "run_times": {"this_property": ["Drawing of randomly displaced supercells: 2 s on 4 vCPUs (Intel Xeon).", "r²SCAN+U single point, 104 runs (spin-polarised): from 23 s (42 atoms, 18 k-points) to 1.9 min (70 atoms, 16 k-points) on 16 vCPUs (AMD EPYC), summing to 76 min.", "PBEsol+U single point, 4 runs (14 atoms, spin-polarised): from 7 s (32 k-points, light settings) to 12 s (75 k-points) on 4 vCPUs (AMD EPYC), summing to 39 s.", "PBEsol+U single point (14 atoms, 243 k-points, spin-polarised): 12 s on 16 vCPUs (AMD EPYC).", "PBEsol+U search for the lowest filling of the orbitals, 2 runs (14 atoms, 18 k-points, spin-polarised, light settings): 5 to 44 s each on 4 vCPUs (AMD EPYC).", "PBEsol+U relaxation (14 atoms, 75 k-points, spin-polarised, 6 steps): 10 s on 16 vCPUs (AMD EPYC).", "PBEsol+U single point with band energies, 2 runs (14 atoms, 243 k-points, spin-polarised): 13 s (bands at 35 k-points) and 16 s (bands at 109 k-points) on 16 vCPUs (AMD EPYC).", "PBEsol+U DFPT permittivity and Born charges with their ground state (14 atoms, 144 k-points, 576-point k-mesh for the field's response in a reduced basis, 1,280-point k-mesh for the sum of the electric susceptibility, spin-polarised): 6.6 min on 16 vCPUs (AMD EPYC).", "phono3py and FourPhonon, phonon Boltzmann transport with three-phonon scattering and randomly sampled four-phonon processes, after a fit of force constants to given forces (14 atoms, 490 three-phonon q-points): 5.2 min on 16 vCPUs (AMD EPYC).", "Together these used 24 vCPU-hours."]}}